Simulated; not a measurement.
{"formula": "Ca2CuO3", "space_group": "Immm", "property": "surface energy and band edges", "of": {"face": "(1 1 0)", "terminations": ["O, with Ca2CuO2 at 1.23 Å beneath it as cut", "Ca2CuO2, with O at 1.23 Å beneath it as cut"]}, "method": {"name": "r²SCAN on a slab, with HSE06 for the band edges that are marked so", "program": "dft", "known_error": "Magnets with a gap are untested, and on ten faces of other crystals ionisation energies were on average 0.8 eV too low in r²SCAN and 0.4 eV off in HSE06, and up to 1.7 and 1.1 too low."}, "notes": ["The slab was started in the crystal's magnetic order, and no other was tried at the face.", "The band edges are the crystal's own, and leave out the face's states in the gap, which either side may hold.", "The moments are sizes, for each element's outermost atoms, however deep those lie. Each is within a sphere whose radius is about 0.4 of its atom's shortest bond, so a change in that bond at the face changes the value by that alone.", "The cut breaks 19.8 Ca–O (2.44 to 2.49 Å) and 3.3 Cu–O (1.89 Å) bonds per nm², for the two new faces together.", "The slab's two sides differ, so its energy and stress are their means, and any pair of numbers is in the order of the terminations.", "The slab's atoms weren't shaken in DFT, so any distortion that orders the orbitals at the face may have been missed. In our tests with a U on six faces whose ions have a choice of orbitals, shaking lowered two surface energies, by 12 and 23%.", "The slab is bare and stoichiometric. A learned potential (PET-OMat) chose its cut and starting positions, from which r²SCAN relaxed it, with its middle held. A reconstruction may have been missed.", "The remaining notes are on the crystal's structure and ground state.", "r²SCAN can choose the wrong magnetic order, or give one to a crystal that really has none."], "caution": "Some of these results are doubtful; see the notes after them.", "structure": {"cell": {"a": 3.248, "b": 3.774, "c": 12.141}, "sites": [["Ca", "4i", 0, 0, 0.3504], ["Cu", "2a", 0, 0, 0], ["O", "2d", 0.5, 0, 0.5], ["O", "4i", 0, 0, 0.1604]], "relaxed_in": "r²SCAN", "starting_structure": "a measured one from the Crystallography Open Database", "slab": {"atoms": 60, "thickness_A": 24.6, "surface_cell": {"a": 4.98, "b": 6.56, "gamma": 112.3}}}, "values": {"mean_surface_energy_J_per_m2": 1.05, "ionisation_energy_eV": [5.21, 3.5], "electron_affinity_eV": [4.06, 2.35], "ionisation_energy_hse06_eV": [5.89, 4.75], "electron_affinity_hse06_eV": [2.59, 1.45], "filled_surface_states_above_valence_top_eV": 0.19, "empty_surface_states_below_conduction_bottom_eV": 0.47, "mean_tensile_surface_stress_averaged_over_directions_N_per_m": 1.5, "outer_atoms_move_out_from_slab_middle_A": [{"O": -0.31}, {"Cu": 0.05, "O": -0.01, "Ca": -0.12}], "moment_within_spheres_of_topmost_atoms_μB": [{"Cu": 0.05}, {"Cu": 0.02}], "their_moment_within_spheres_in_the_crystal_μB": [{"Cu": 0.48}, {"Cu": 0.48}]}, "ground_state": {"method": "r²SCAN", "program": "dft", "energy_above_hull_meV_per_atom": 0, "magnetic_order": "antiferromagnetic"}, "notes_on_the_results": {"notes": ["HSE06 changes the step in potential across the face by 0.5 eV, far more than usual, so its band edges are less sure.", "Another cut of this face, which the learned potential puts about as low or lower, wasn't calculated to the end or failed a check.", "The remaining notes are on the crystal's structure and ground state.", "Without a U, the gap in r²SCAN of a compound with moments on an open d shell can be several times too narrow."]}, "run_times": {"this_property": ["The learned potential PET-OMat, first guess at the structure, which DFT may not use (12 atoms): 10 s on 4 vCPUs (Intel Xeon).", "The learned potential PET-OMat, screening and relaxations of candidate slabs, 3 runs (at most 96 atoms): from 31 s (1 face) to 3.9 min (12 faces) on 16 vCPUs, summing to 5.1 min.", "r²SCAN relaxation in a fixed cell, 8 runs (spin-polarised, cell with vacuum): from 73 s (36 atoms, 16 k-points, 2 steps) to 52 min (120 atoms, 12 k-points, 4 steps) on 16 vCPUs, summing to 1.9 h.", "r²SCAN single point, 14 runs (spin-polarised): from 7 s (12 atoms, 252 k-points) to 52 min (120 atoms, 15 k-points, cell with vacuum) on 16 vCPUs, summing to 1.7 h.", "r²SCAN single point, 4 runs (spin-polarised): from 22 s (12 atoms, 100 k-points) to 41 s (24 atoms, 9 k-points, cell with vacuum) on 4 vCPUs, summing to 2.0 min.", "r²SCAN single point with band energies, 4 runs (spin-polarised, cell with vacuum): from 62 s (36 atoms, 25 k-points, bands at 38 k-points) to 51 min (120 atoms, 15 k-points, bands at 17 k-points) on 16 vCPUs (AMD EPYC), summing to 81 min.", "r²SCAN single point with band energies (12 atoms, 60 k-points, bands at 1 k-point, spin-polarised): 18 s on 4 vCPUs (Intel Xeon).", "HSE06 single point with band energies (12 atoms, 60 k-points, bands at 4 k-points, spin-polarised): 80 s on 16 vCPUs (AMD EPYC).", "HSE06 single point, 3 runs (spin-polarised, cell with vacuum): from 18 min (24 atoms, 9 k-points) to 64 min (36 atoms, 16 k-points) on 16 vCPUs (AMD EPYC), summing to 1.7 h.", "HSE06 single point (72 atoms, 6 k-points, spin-polarised, cell with vacuum): 1.8 h on 32 vCPUs (AMD EPYC).", "Together these used 164 vCPU-hours.", "These runs were for 4 cuts of its faces together."]}}